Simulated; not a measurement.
{"formula": "RbTlAs2O6", "space_group": "C2/c", "property": "electric field gradients and quadrupole couplings", "method": {"name": "r²SCAN", "program": "dft", "known_error": "In our tests on 74 crystals, 83 quadrupole couplings of various elements lay typically 10% from the measured ones, and within 25% four times in five, though small ones can be far off."}, "notes": ["The gradients are for atoms at rest. Vzz is the tensor's principal value of largest size. A coupling is the size of eQVzz/h, for the isotope's tabulated quadrupole moment Q (Stone, IAEA, INDC(NDS)-0833, 2021). A site's number counts its element's sites in the structure's order.", "Spin–orbit coupling is left out, which can move the gradients at and beside Tl. In our tests it moved some heavy elements' by next to nothing, and Bi's in Bi₂Se₃ by over half.", "We haven't compared a gradient at Tl with measurement, so the known error doesn't cover it.", "The remaining notes are on the crystal's structure and ground state.", "The gap in r²SCAN is typically 20 to 30% too narrow, by our tests."], "values": {"sites": {"Rb": {"Vzz_1e21_V_per_m2": 3.34, "asymmetry": 0.51, "isotope": "87Rb", "quadrupole_coupling_size_MHz": 10.8, "highest_NQR_line_MHz": 5.62}, "Tl": {"Vzz_1e21_V_per_m2": -2.64, "asymmetry": 0.02}, "As": {"Vzz_1e21_V_per_m2": -19.6, "asymmetry": 0.47, "Vzz_axis": "at 25° to its shortest bond (to O)", "isotope": "75As", "quadrupole_coupling_size_MHz": 147, "highest_NQR_line_MHz": 76.4}, "O1": {"Vzz_1e21_V_per_m2": 14.0, "asymmetry": 0.13, "isotope": "17O", "quadrupole_coupling_size_MHz": 8.67, "highest_NQR_line_MHz": 2.59}, "O2": {"Vzz_1e21_V_per_m2": 14.9, "asymmetry": 0.12, "isotope": "17O", "quadrupole_coupling_size_MHz": 9.22, "highest_NQR_line_MHz": 2.76}, "O3": {"Vzz_1e21_V_per_m2": 13.9, "asymmetry": 0.61, "isotope": "17O", "quadrupole_coupling_size_MHz": 8.62, "highest_NQR_line_MHz": 2.43}}}, "structure": {"cell": {"a": 11.689, "b": 12.23, "c": 4.991, "beta": 90.97}, "sites": [["Rb", "4e", 0, 0.1881, 0.25], ["Tl", "4e", 0, 0.605, 0.25], ["As", "8f", 0.2323, 0.083, 0.7133], ["O", "8f", 0.1273, 0.405, 0.2609], ["O", "8f", 0.1441, 0.1831, 0.7723], ["O", "8f", 0.1909, 0.0375, 0.3872]], "relaxed_in": "r²SCAN", "starting_structure": "a calculated one from the Alexandria database"}, "ground_state": {"method": "r²SCAN", "program": "dft", "energy_above_hull_meV_per_atom": 25, "magnetic_order": "none"}, "notes_on_the_results": {"notes": ["By Löwdin's projections, As's p orbital along the axis of Vzz holds 0.66 electrons, and the two across it 0.67 each on average. These counts move charge from anions to cations, so they compare only between sites with like neighbours, and to about 0.03 electron. In our tests an imbalance of under 0.2 electron followed the gradient poorly."]}, "run_times": {"this_property": ["r²SCAN single point with electric field gradients (20 atoms, 135 k-points): 11 s on 16 vCPUs (Intel Xeon).", "r²SCAN single point (20 atoms, 135 k-points): 18 s on 16 vCPUs (Intel Xeon).", "Together these used 7.7 vCPU-minutes."]}}